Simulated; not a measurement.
{"formula": "SrGeRuO6", "space_group": "P-31c", "property": "Mössbauer parameters", "of": {"nucleus": "99Ru"}, "method": {"name": "r²SCAN", "program": "dft", "known_error": "In our tests its isomer shifts missed 11 measured ones by 0.06 mm/s on average, of a range of 1.9."}, "notes": ["The parameters are for atoms at rest. Velocities are for the γ ray of 89.4 keV. The coupling is eQVzz, for the excited level's tabulated quadrupole moment Q of +231 mb (Stone, IAEA, INDC(NDS)-0833, 2021).", "The hyperfine field rests on the calculated magnetic order, leaves out its orbital and dipolar parts, which can be as large, and isn't given as a value. In our tests on two oxides, with parallel spins, it was 0.9 and 2.9 times the measured one.", "The isomer shift is against Ru metal, from the density at the nucleus by a straight line that is fitted to the measured shifts of 11 sites. Four of those are complex ions, which we calculated in salts of our own choice. We haven't compared this nucleus's calculated couplings with measured ones.", "The gradients are those of the magnetic state, whose order, uneven filling of the orbitals or slight distortion can give a site a gradient or an asymmetry that the structure's symmetry forbids.", "The gradient at Ru depends on how its open d shell is filled, which spin–orbit coupling, left out here, can change. In our tests on four salts of Fe with nearly degenerate d orbitals, the splittings were mostly 1.6 to 3 times too large.", "The remaining notes are on the crystal's structure and ground state.", "r²SCAN can choose the wrong magnetic order, or give one to a crystal that really has none."], "caution": "The crystal's structure or ground state is in some doubt; see the notes after the results.", "values": {"sites": {"Ru": {"isomer_shift_mm_per_s": 0.31, "quadrupole_coupling_mm_per_s": -0.9, "Vzz_1e21_V_per_m2": -11.6, "asymmetry": 0.13, "Vzz_axis": "at 85° to its shortest bond (to O)", "contact_hyperfine_field_T": null}}}, "structure": {"cell": {"a": 5.073, "c": 10.736}, "sites": [["Sr", "2b", 0, 0, 0], ["Ge", "2c", "1/3", "2/3", 0.25], ["Ru", "2d", "2/3", "1/3", 0.25], ["O", "12i", 0.0026, 0.3878, 0.1505]], "relaxed_in": "r²SCAN", "starting_structure": "a calculated one from the Alexandria database"}, "ground_state": {"method": "r²SCAN", "program": "dft", "energy_above_hull_meV_per_atom": 52, "magnetic_order": "antiferromagnetic"}, "notes_on_the_results": {"notes": ["At Ru the calculation gives a contact hyperfine field of size 30.9 T.", "By Löwdin's projections, Ru's d orbitals hold 5.88 electrons, and dxy + dx²−y² − (dxz + dyz)/2 − dz² is −0.30, with z along the axis of Vzz. These counts move charge from anions to cations, so they compare only between sites with like neighbours, and to about 0.03 electron. A positive imbalance makes Vzz more positive, but uneven p orbitals, which aren't counted, often outweigh it.", "The remaining notes are on the crystal's structure and ground state.", "A distortion to a lower symmetry strains the crystal by up to 2.6% and shifts atoms by up to 0.09 Å, which is averaged out in the structure that is given.", "Without a U, the gap in r²SCAN of a compound with moments on an open d shell can be several times too narrow.", "The ground state leaves out spin–orbit coupling, which is strong on Ru, and can change or remove the moments, and with them the order and any gap."]}, "run_times": {"this_property": ["r²SCAN single point with electric field gradients (36 atoms, 96 k-points, spin-polarised): 55 s on 16 vCPUs (AMD EPYC).", "r²SCAN single point (36 atoms, 96 k-points, spin-polarised): 57 s on 16 vCPUs (AMD EPYC).", "Together these used 30 vCPU-minutes."]}}